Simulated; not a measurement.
{"formula": "LaCo2Cu", "space_group": "R-3m", "property": "altermagnetism and spin splitting", "method": {"name": "r²SCAN", "program": "dft", "known_error": "Its classing of a given order agreed with a second analysis for all 137 antiferromagnets in our tests, so it is as sure as the calculated order and structure."}, "notes": ["These values belong to the calculated collinear order, which may well not be the real one, and another order would have others.", "The remaining notes are on the crystal's structure and ground state.", "r²SCAN puts the magnetic metals Cr, Fe and Co too low in energy beside many of their compounds, so one that has been made can seem unstable, most of all where that element is among its competing phases.", "r²SCAN can give a metal moments that are too large, or that the real one lacks, and can choose the wrong order."], "structure": {"cell": {"a": 4.144, "c": 14.759}, "sites": [["La", "3a", 0, 0, 0], ["Co", "6c", 0, 0, 0.1808], ["Cu", "3b", 0, 0, 0.5]], "relaxed_in": "r²SCAN", "starting_structure": "a calculated one from the Alexandria database"}, "values": {"is_altermagnet": false, "largest_spin_moment_within_a_sphere_μB": 1.6}, "ground_state": {"method": "r²SCAN", "program": "dft", "energy_above_hull_meV_per_atom": 121, "magnetic_order": "antiferromagnetic"}, "notes_on_the_results": {"notes": ["In the calculated order, spins are parallel out to 4.80 Å, and opposed in all of the Co–Co pairs at 5.10 Å and in all at 5.34 Å. The real crystal's pattern can be another.", "It isn't an altermagnet, since a translation takes one spin's atoms to the other's, which makes the two spins' bands the same at every k-point. None of the orders that were searched is one."]}}